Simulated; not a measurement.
{"formula": "Fe6CoRh5", "space_group": "Immm", "property": "magnetocrystalline anisotropy and orbital moments", "method": {"name": "r²SCAN with spin–orbit coupling, in the projected form, by second variation, summed by tetrahedra, without the spins' canting", "program": "dft", "known_error": "On 20 ferromagnetic metals in our tests, given their measured structures and orders, it had the measured easy direction for 16 and the anisotropy constant within a factor of two for 10, but another order can reverse its sign. r²SCAN has no unique form for spins that can tilt. On 60 random magnets with small cells, in the DFT code but with smearing, older PAW data and coarser k-meshes, the spin–orbit part in its multicollinear form, which we trust less, differed from the projected form's by a median of 21%, and had the other sign for 6."}, "notes": ["The anisotropy is for 0 K, and includes the dipolar energy. We haven't tested the orbital moments against measurements.", "An element's sites are numbered as they come in the structure.", "The remaining notes are on the crystal's structure and ground state.", "r²SCAN puts the magnetic metals Cr, Fe and Co too low in energy beside many of their compounds, so one that has been made can seem unstable, most of all where that element is among its competing phases.", "r²SCAN can give a metal moments that are too large, or that the real one lacks, and can choose the wrong order."], "caution": "Some of these results are doubtful; see the notes after them.", "values": {"anisotropy_constant_MJ_per_m3": 0.017, "anisotropy_energy_meV_per_magnetic_atom": 0.0024, "easy_axis": "b", "hard_axis": "c", "direction_is_clear_of_the_k_point_error": false, "spin_magnetisation_T": 1.98, "orbital_moments_μB": {"spins along b": {"Fe1": 0.068, "Fe2": 0.068, "Co": 0.064, "Rh1": 0.062, "Rh2": 0.064, "Rh3": 0.063}, "spins along a": {"Fe1": 0.069, "Fe2": 0.068, "Co": 0.065, "Rh1": 0.064, "Rh2": 0.063, "Rh3": 0.063}}}, "structure": {"cell": {"a": 4.2, "b": 5.944, "c": 12.595}, "sites": [["Fe", "4g", 0, 0.2416, 0], ["Fe", "8l", 0, 0.2545, 0.3366], ["Co", "2b", 0, 0.5, 0.5], ["Rh", "2c", 0.5, 0.5, 0], ["Rh", "4i", 0, 0, 0.1678], ["Rh", "4j", 0.5, 0, 0.3338]], "relaxed_in": "r²SCAN", "starting_structure": "a calculated one from the Alexandria database"}, "ground_state": {"method": "r²SCAN", "program": "dft", "energy_above_hull_meV_per_atom": 11, "magnetic_order": "ferromagnetic"}, "notes_on_the_results": {"notes": ["Spin–orbit coupling is added to the collinear state by second variation. In r²SCAN the spin moments within atomic spheres are Fe1 3.36, Fe2 3.37, Co 2.03, Rh1 1.06, Rh2 1.07, Rh3 1.06 μB. The magnetic atoms are taken to be those of Fe1, Fe2 and Co.", "The easiest direction comes out as b. Spins along a cost 0.0024 meV per magnetic atom more, and along c, the hardest, 0.0128. The barrier between the first two is K = 0.0175 MJ/m³, to within about 0.0298 from the k-points and how they are summed. K is too near its error, so which direction is easier isn't settled.", "In meV per magnetic atom, the energy along a less that along b is made of +0.0053 from spin–orbit coupling in second variation with smearing, −0.0023 from removing the smearing and −0.0005 from the dipolar fields between the atoms (without a sample's shape). Half the change in each element's spin–orbit energy is Fe −0.0034, Co −0.0012, Rh +0.0091. That splits what two elements cause together equally between them, and would add up to the first part if second order were exact.", "Orbital moments are means over a site's atoms, projected on orthogonalised (Löwdin) atomic orbitals, in second variation, and positive where parallel to the atom's spin.", "The anisotropy field 2|K|/M would be 0.0222 T and the hardness 0.07, but no field, magnetic hardness or energy product is given as a value, since K's sign isn't settled.", "The dipolar part is summed over the spin density of the run without spin–orbit coupling. It leaves out each atom's field on itself, taking an atom to be all the points that lie nearest to it. With touching spheres as the atoms, it would be −0.0006 meV per magnetic atom, in place of −0.0005.", "In its projected form, r²SCAN sees the spin density only along the direction that is being tested, so a tilt of the spins away from that direction has no exchange field. Symmetry lets the spins cant when they lie along some of these directions. The projected form leaves out the energy of that canting, which can exceed the whole anisotropy, and reverse its sign.", "The finest k-mesh has 1,944 points. The directions' energies are summed on it by tetrahedra, which have no smearing but converge more slowly with the k-mesh. The density, the spin and orbital moments and the elements' shares have a Gaussian smearing of 0.1 eV. The PAW data and the cutoff, of 561 eV, are the defaults of the DFT code.", "The remaining notes are on the crystal's structure and ground state.", "The ground state leaves out spin–orbit coupling, which is strong on Rh, and can change or remove the moments, and with them the order and any gap."]}, "run_times": {"this_property": ["r²SCAN single point (12 atoms, 243 k-points, spin-polarised): 46 s on 4 vCPUs (Intel Xeon).", "NumPy and SciPy, dipolar sum over the spin density: 8 s on 4 vCPUs (Intel Xeon).", "r²SCAN single point with force-theorem magnetic anisotropy, continued from the converged state (12 atoms, 243 k-points, 1,944-point k-mesh for the non-self-consistent bands, spin-polarised): 9.2 min on 4 vCPUs (Intel Xeon).", "Together these used 40 vCPU-minutes."]}}